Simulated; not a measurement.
{"formula": "Ba3Pd3Sn2", "space_group": "Pnma", "property": "Bader charges", "method": {"name": "r²SCAN, with Bader's analysis of the density", "program": "our DFT code", "known_error": "In our tests on over 100 crystals, our DFT code's and VASP's mean charges of an element differed by 0.01 e in the median, and by about 0.3 e at most, in perchlorates, where our DFT code's match a calculation with all the electrons."}, "notes": ["Sites are numbered by element in the order of the structure's list, and are given only where an element's atoms differ by 0.05 e or more.", "A Bader charge is not an oxidation state: in a salt it's usually smaller, and in an alloy it also counts how the atoms share the space.", "Our own script averages the atoms' charges, and gives any maximum of the density on a bond between two like atoms of a non-metal or metalloid to those atoms.", "Electrons between the atoms, as in an electride, count as an atom's unless the density has a maximum there.", "The values leave out spin–orbit coupling."], "values": {"mean_charges_e": {"Ba": 1.2, "Pd": -1.05, "Sn": -0.22}, "charges_of_unlike_sites_e": {"Ba1": 1.15, "Ba2": 1.22, "Pd1": -1.26, "Pd2": -0.94}, "mean_basin_volumes_Å3": {"Ba": 30.6, "Pd": 30.2, "Sn": 29.3}}, "structure": {"cell": {"a": 8.649, "b": 16.049, "c": 6.941}, "sites": [["Ba", "4c", 0.1246, 0.25, 0.1211], ["Ba", "8d", 0.0158, 0.6041, 0.3498], ["Pd", "4c", 0.2858, 0.25, 0.5323], ["Pd", "8d", 0.1268, 0.0411, 0.1034], ["Sn", "8d", 0.1706, 0.5899, 0.8673]], "relaxed_in": "r²SCAN", "starting_structure": "a calculated one from the Alexandria database"}, "ground_state": {"method": "r²SCAN", "program": "our DFT code", "energy_above_hull_meV_per_atom": 26, "magnetic_order": "none"}, "run_times": {"this_property": ["Our DFT code, r²SCAN single point with Bader charges (32 atoms, 108 k-points): 90 s on 16 vCPUs (Intel Xeon)."]}}